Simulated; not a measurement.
{"material": "TaC on AlN(0001)", "family": "contacts to nitride semiconductors", "design": {"semiconductor": "AlN", "face": "(0001)", "contact": "TaC"}, "name": "TaC on AlN(0001)", "semiconductor": "AlN", "semiconductor_face": "(0001)", "contact": "TaC", "contact_structure": "rock salt", "contact_space_group": "Fm-3m", "spin": "none, so any magnetic order is left out", "terminating_element": null, "segregated_element": null, "method": "Periodic cells of alternating semiconductor and contact, each with two interfaces and its own orientation of the contact, which takes the strain. The learned potential PET-MAD chose each cell's endings and arrangement. Our DFT code then relaxed all but the semiconductor's middle in r²SCAN (PAW, 480 eV). A barrier joins r²SCAN's Fermi level to the bulk's HSE06 band edges through the electrostatic potential in that middle, with spin–orbit coupling in the valence edge. It is the named face's, and the interface energy is the mean of that face's and the opposite one's. The interface energy is against the bulk semiconductor and the strained contact, whose strain energy is the learned potential's, at the chemical potentials given, which are in the middle of any range that is left free, and against the pure element for any added atoms. That with no reservoir has each cell at the potentials that favour it least, of those that the two crystals allow. A relaxation has settled once its forces are under 0.12 eV/Å and the next step promises under 0.03 eV, or once they are under 0.35 eV/Å and two steps have gained under 0.03 eV.", "check_against_measurements": {"summary": "This method failed its comparison with measurements on such contacts. Against published electron barriers of 13 contacts on GaN and AlN, it was 1.16 eV off (root mean square), though studies of n-type and p-type layers differ by more than that among themselves. Within one study, the difference between two contacts was 1.00 eV off, which is worse than the 0.42 eV of predicting none. AlGaN₂, BN, most compounds and interface energies are unchecked. That comparison came before the search was made to favour stoichiometric faces, and a rerun of most of its cases was still worse than predicting none. The calculated gaps of GaN and AlN are 3.15 and 5.61 eV, against a measured 3.43 (Liu et al., MRS Proceedings) and 6.02 (Physical Review B 82, 075208, 2010). So these values are this method's, and aren't known to be a real contact's.", "properties": {}}, "notes": ["with one cell, the barrier is that of the arrangement found, and another search could give a different one", "on this polar face the barrier is rough, as the potential's slope in the semiconductor's middle is followed in a straight line to the face", "every interface is clean and at 0 K; the search lets the outer 3 to 4 Å of each crystal mix, which for a reactive metal can take up most or all of the contact, as that may be only 11 Å thick", "the search is short and can miss the lowest arrangement, and the barriers have no image lowering or band bending", "the k-mesh is shifted to leave out the zone's centre, so states at a band's very edge aren't sampled; a negative barrier means that the Fermi level lies in the band, and its size is rough", "VASP supplied the band edges' small steps from the k-mesh to the true extrema, and the spin–orbit shift", "in choosing the cells, any more or less N than a stoichiometric face has was priced at whichever end of the semiconductor's range of chemical potentials favours it least", "the search could add or remove outer atoms, so the element that meets the contact needn't be the one that usually ends this face"], "electron_barrier_eV": 1.85, "hole_barrier_eV": 3.76, "hse06_band_gap_eV": 5.61, "interface_energy_J_per_m2": 1.62, "interface_energy_with_no_reservoir_J_per_m2": 2.33, "values_are": "means over the cells", "cells_without_a_result": 0, "barrier_standard_error_eV": 0.27, "barrier_standard_error_is": "from the 0.27 eV by which such a contact's cells usually scatter", "chemical_potentials_against_the_elements_eV": {"Al": -1.63, "N": -1.63, "Ta": -0.74, "C": -0.74}, "cells": [{"contact_face": "(111)", "contact_strains_percent": [-1.6, -1.6], "area_angstrom2": 25.1, "formula": "C15Al27N27Ta18", "electron_barrier_eV": 1.85, "hole_barrier_eV": 3.76, "interface_energy_J_per_m2": 1.62, "rough_electron_barrier_at_the_opposite_face_eV": 2.87, "k_mesh": [6, 6, 1], "largest_force_eV_per_angstrom": 0.04, "relaxation_settled": true, "thickest_mixed_layer_angstrom": 0.0, "contact_atoms": 33, "contact_atoms_over_3.6_angstrom_from_the_semiconductors": 27, "structure_from_the_learned_potential": {"lattice_angstrom": [[0.0, 5.38, 0.0], [-4.659, -2.69, 0.0], [-0.011, 1.801, 37.756]], "species": ["Ta", "Ta", "Ta", "C", "C", "C", "Ta", "Ta", "Ta", "N", "N", "N", "Al", "Al", "Al", "N", "N", "N", "Al", "Al", "Al", "N", "N", "N", "Al", "Al", "Al", "N", "N", "N", "Al", "Al", "Al", "N", "N", "N", "Al", "Al", "Al", "N", "N", "N", "Al", "Al", "Al", "N", "N", "N", "Al", "Al", "Al", "N", "N", "N", "Al", "Al", "Al", "N", "N", "N", "Al", "Al", "Al", "Ta", "Ta", "Ta", "C", "C", "C", "Ta", "Ta", "Ta", "C", "C", "C", "Ta", "Ta", "Ta", "C", "C", "C", "Ta", "Ta", "Ta", "C", "C", "C"], "cartesian_positions_angstrom": [[-4.648, -0.901, -14.852], [-3.095, 1.789, -14.852], [-1.542, 4.478, -14.852], [-1.544, 0.893, -13.544], [-4.65, 0.893, -13.544], [-3.097, -1.797, -13.544], [-1.545, 2.685, -12.372], [-3.098, -0.004, -12.372], [-4.651, -2.694, -12.372], [-4.657, 2.687, -10.264], [-1.55, 2.686, -10.264], [-3.104, -0.003, -10.264], [-3.104, 1.79, -9.661], [-4.657, -0.9, -9.661], [-1.552, 4.48, -9.661], [-3.106, 1.792, -7.781], [0.0, 1.792, -7.781], [-1.553, -0.898, -7.781], [-1.553, 2.688, -7.166], [-3.106, -0.001, -7.166], [0.0, -0.001, -7.166], [-3.106, -0.001, -5.279], [-0.0, -0.001, -5.279], [-1.553, 2.689, -5.279], [-0.0, 1.792, -4.672], [-1.553, 4.482, -4.672], [-3.106, 1.792, -4.672], [0.0, 1.793, -2.781], [-1.553, 4.483, -2.781], [-3.106, 1.793, -2.781], [-3.106, 0.0, -2.193], [0.0, 0.0, -2.193], [-1.553, 2.69, -2.193], [-3.106, 0.0, -0.294], [0.0, 0.0, -0.294], [-1.553, 2.69, -0.294], [0.0, 1.793, 0.294], [-1.553, 4.483, 0.294], [-3.106, 1.793, 0.294], [0.0, 1.793, 2.193], [-1.553, 4.483, 2.193], [-3.106, 1.793, 2.193], [-3.106, 0.0, 2.781], [0.0, 0.0, 2.781], [-1.553, 2.69, 2.781], [-3.106, -0.0, 4.698], [0.0, 0.0, 4.698], [-1.553, 2.69, 4.698], [-0.0, 1.794, 5.254], [-1.553, 4.484, 5.254], [-3.106, 1.794, 5.254], [-1.552, 4.484, 7.183], [-3.105, 1.794, 7.184], [0.0, 1.795, 7.184], [-3.106, 0.002, 7.722], [0.001, 0.002, 7.722], [-1.553, 2.692, 7.722], [-3.106, -0.0, 9.667], [-0.0, 5.379, 9.667], [-1.553, 2.689, 9.667], [-1.554, 4.483, 10.227], [-3.107, 1.793, 10.227], [-0.001, 1.793, 10.227], [-1.558, 2.696, 12.458], [-0.005, 0.007, 12.458], [-3.111, 0.007, 12.458], [-0.004, 1.798, 13.717], [-1.556, -0.892, 13.717], [-3.11, 1.798, 13.717], [-1.554, 0.9, 14.989], [-0.001, 3.59, 14.989], [-3.106, -1.789, 14.989], [-3.107, 0.004, 16.318], [-0.001, 0.004, 16.318], [-1.554, 2.694, 16.318], [-1.554, -0.893, 17.659], [-3.107, 1.797, 17.659], [-0.001, 1.797, 17.659], [-0.002, 3.59, 18.946], [-1.554, 0.9, 18.946], [-3.107, -1.79, 18.946], [-3.107, 0.002, 20.236], [-0.001, 0.002, 20.236], [-1.554, 2.692, 20.236], [-1.554, -0.894, 21.565], [-3.107, 1.796, 21.565], [-0.001, 1.796, 21.565]]}, "structure_relaxed_in_r2scan": {"lattice_angstrom": [[0.0, 5.38, 0.0], [-4.659, -2.69, 0.0], [-0.002, 1.794, 37.903]], "species": ["Ta", "Ta", "Ta", "C", "C", "C", "Ta", "Ta", "Ta", "N", "N", "N", "Al", "Al", "Al", "N", "N", "N", "Al", "Al", "Al", "N", "N", "N", "Al", "Al", "Al", "N", "N", "N", "Al", "Al", "Al", "N", "N", "N", "Al", "Al", "Al", "N", "N", "N", "Al", "Al", "Al", "N", "N", "N", "Al", "Al", "Al", "N", "N", "N", "Al", "Al", "Al", "N", "N", "N", "Al", "Al", "Al", "Ta", "Ta", "Ta", "C", "C", "C", "Ta", "Ta", "Ta", "C", "C", "C", "Ta", "Ta", "Ta", "C", "C", "C", "Ta", "Ta", "Ta", "C", "C", "C"], "cartesian_positions_angstrom": [[-4.657, -0.898, -14.834], [-3.104, 1.792, -14.834], [-1.551, 4.482, -14.835], [-1.548, 0.894, -13.535], [-4.654, 0.894, -13.535], [-3.101, -1.796, -13.535], [-1.55, 2.688, -12.324], [-3.103, -0.002, -12.324], [-4.656, -2.692, -12.324], [-4.663, 2.692, -10.212], [-1.557, 2.692, -10.212], [-3.11, 0.002, -10.212], [-3.11, 1.796, -9.66], [-4.663, -0.894, -9.66], [-1.557, 4.485, -9.66], [-3.106, 1.794, -7.754], [-0.0, 1.793, -7.754], [-1.554, -0.896, -7.754], [-1.553, 2.69, -7.172], [-3.107, 0.0, -7.172], [-0.001, 0.0, -7.172], [-3.106, 0.0, -5.268], [-0.0, 0.0, -5.268], [-1.553, 2.69, -5.268], [-0.0, 1.793, -4.684], [-1.553, 4.483, -4.684], [-3.106, 1.793, -4.684], [0.0, 1.793, -2.781], [-1.553, 4.483, -2.781], [-3.106, 1.793, -2.781], [-3.106, 0.0, -2.193], [0.0, 0.0, -2.193], [-1.553, 2.69, -2.193], [-3.106, 0.0, -0.294], [0.0, 0.0, -0.294], [-1.553, 2.69, -0.294], [0.0, 1.793, 0.294], [-1.553, 4.483, 0.294], [-3.106, 1.793, 0.294], [0.0, 1.793, 2.193], [-1.553, 4.483, 2.193], [-3.106, 1.793, 2.193], [-3.106, 0.0, 2.781], [0.0, 0.0, 2.781], [-1.553, 2.69, 2.781], [-3.105, 0.0, 4.684], [-0.0, -0.0, 4.684], [-1.552, 2.689, 4.684], [0.001, 1.793, 5.267], [-1.553, 4.483, 5.267], [-3.106, 1.794, 5.267], [-1.553, 4.482, 7.17], [-3.106, 1.794, 7.17], [0.001, 1.793, 7.17], [-3.105, 0.001, 7.755], [-0.0, -0.0, 7.755], [-1.552, 2.689, 7.755], [-3.105, -0.001, 9.66], [0.001, 5.379, 9.66], [-1.552, 2.689, 9.66], [-1.552, 4.483, 10.278], [-3.105, 1.793, 10.278], [0.001, 1.793, 10.278], [-1.556, 2.692, 12.687], [-0.003, 0.002, 12.687], [-3.109, 0.002, 12.687], [-0.001, 1.794, 13.909], [-1.554, -0.896, 13.909], [-3.107, 1.794, 13.909], [-1.553, 0.896, 15.213], [0.0, 3.586, 15.213], [-3.106, -1.793, 15.213], [-3.105, -0.0, 16.511], [0.001, -0.0, 16.511], [-1.552, 2.69, 16.511], [-1.551, -0.898, 17.861], [-3.104, 1.792, 17.861], [0.002, 1.792, 17.861], [0.003, 3.585, 19.142], [-1.55, 0.895, 19.142], [-3.103, -1.795, 19.142], [-3.099, -0.004, 20.409], [0.007, -0.004, 20.409], [-1.546, 2.686, 20.409], [-1.549, -0.899, 21.736], [-3.102, 1.791, 21.736], [0.004, 1.791, 21.736]]}}], "notes_on_the_results": {"notes": ["the search could add or remove atoms at the chemical potentials given, as if from a reservoir, and the interface energy includes what that gained; had the two crystals been their only source, with pure elements left over, the same cells would give 2.33 J/m², or less if those elements reacted in turn"]}, "run_times": ["structure search with the learned potential PET-MAD, 2 runs (87 to 203 atoms): 480 to 1,049 s each on 16 vCPUs (AMD EPYC, Intel Xeon).", "r²SCAN relaxation in our DFT code (87 atoms): 139 s on 16 vCPUs (AMD EPYC).", "r²SCAN single point in our DFT code (87 atoms): 115 s on 16 vCPUs (AMD EPYC)."]}